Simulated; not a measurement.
{"formula": "Cs2NiAtO6", "space_group": "C2/m", "property": "relaxed structure and formation energy", "method": {"name": "r²SCAN+U (U = 2.4 eV on Ni)", "program": "our DFT code", "known_error": "On oxides and halides with a U in our tests, it missed measured formation enthalpies by 0.03 eV per atom and volumes by 1% on average."}, "notes": ["DFT took every step of the relaxation. No distortion of lower symmetry was looked for, except any that an order of spins or orbitals brings, so the crystal may be unstable against one.", "The values with spin–orbit coupling rest on a further run, with no atom moved and the spins started along c. All the others leave it out. In our tests on six compounds, our DFT code and VASP differed by 0.01 eV per atom on average in the coupling's effect on the formation energy.", "The hull is built from a list of measured and predicted phases of these elements, in the same method. Most of those were relaxed by a learned potential and then loosely by DFT, which in a few left the potential's cell as it was.", "The energies of the metals with a U, and of O₂, F₂ and Cl₂, each have a shift that is fitted to measured formation enthalpies.", "A label such as O1 counts that element's sites, in the structure's order.", "Nearly all the compounds of At from which the hull is built are copies of like elements' compounds, so a missing competing phase is likelier than usual.", "Spin–orbit coupling, left out unless a result names it, is strong in At. In our r²SCAN tests it raised four astatides' formation energies by 0.2 eV per At atom, lowered KAtF₄'s by as much, and narrowed the astatides' gaps by up to 0.9 eV.", "Astatine has no stable isotope, so this crystal is radioactive.", "Its gap is called direct or indirect in the zone of the magnetic cell, which is twice as large as the crystal's primitive cell and folds its bands.", "In our tests on oxides, the gap in r²SCAN with a U missed measured ones by 0.5 eV on average, and was about as often too wide as too narrow.", "r²SCAN+U can choose the wrong magnetic order, or give one to a crystal that really has none.", "With a U, an order of the d orbitals can distort a crystal far more than it really does."], "caution": "Some of these results are doubtful; see the notes after them.", "values": {"formation_energy_eV_per_atom": -0.952, "energy_above_hull_meV_per_atom": 142, "band_gap_eV": 1.38, "gap_is_direct": false, "least_direct_gap_eV": 1.4, "density_g_per_cm3": 5.39, "volume_Å3_per_atom": 19.43, "magnetic_order": "antiferromagnetic", "kind_of_order_is_decided_in_this_method": true, "net_moment_μB_per_formula_unit": 0.0, "formation_energy_with_spin_orbit_eV_per_atom": -0.88, "band_gap_with_spin_orbit_eV": 1.38, "dimensions_of_bonding": 3, "is_polar": false, "nearest_neighbours_Å": {"Ni–O": 1.91, "At–O": 1.97, "Cs–O": 3.19}, "neighbours": {"Cs": "12 O (10 at 3.19 to 3.41 and 2 at 3.90 Å) and 3 Ni at 3.88 Å [distorted CsO₁₂ anticuboctahedron]", "Ni": "6 O (4 at 1.91 and 2 at 2.23 Å) [NiO₆ octahedron, uneven bonds, angles 79 to 101°]", "At": "6 O (2 at 1.97 and 4 at 2.03 Å)", "O1": "1 At at 1.97 Å, 1 Ni at 2.23 Å (At–O–Ni 79°) and 4 Cs (2 at 3.29, 1 at 3.38 and 1 at 3.41 Å)", "O2": "1 Ni at 1.91 Å, 1 At at 2.03 Å (Ni–O–At 85°) and 4 Cs (3 at 3.19 to 3.30 and 1 at 3.90 Å)"}, "shortest_distances_of_other_pairs_Å": {"Cs–At": 4.03}, "lowest_mixture_of_other_formulas": [{"formula": "CsAtO3", "space_group": "R3m", "share_of_atoms": 0.5, "formation_energy_eV_per_atom": -1.059, "structure_is_by_analogy": true}, {"formula": "CsO2", "space_group": "C2/c", "share_of_atoms": 0.3, "formation_energy_eV_per_atom": -1.056, "structure_is_from": "our own calculations"}, {"formula": "NiO", "space_group": "Fm-3m", "share_of_atoms": 0.2, "formation_energy_eV_per_atom": -1.234, "structure_is_from": "the Materials Project"}], "energy_above_that_mixture_meV_per_atom": 142}, "structure": {"cell": {"a": 11.314, "b": 6.443, "c": 5.332, "beta": 91.67}, "sites": [["Cs", "4i", 0.3285, 0, 0.8118], ["Ni", "2a", 0, 0, 0], ["At", "2c", 0, 0, 0.5], ["O", "4i", 0.143, 0, 0.2962], ["O", "8j", 0.0599, 0.1989, 0.7704]], "relaxed_in": "r²SCAN+U (U = 2.4 eV on Ni)", "before_relaxation": {"source": "a guess, made by putting other elements into another crystal's structure, with its cell estimated from like compounds, by learned potentials and a fit to DFT's volumes", "space_group": "P-3m1", "cell": {"a": 6.489, "c": 5.31}, "sites": [["Cs", "2d", "1/3", "2/3", 0.2077], ["Ni", "1a", 0, 0, 0], ["At", "1b", 0, 0, 0.5], ["O", "6i", 0.1298, 0.8702, 0.7356]]}}, "notes_on_the_results": {"notes": ["The crystal's relaxation began in space group P-3m1 with 10 atoms in the primitive cell, and didn't keep that symmetry.", "Through its 6 O, Ni shares faces with 2 At. Through its 6 O, At shares faces with 2 Ni. That count leaves out Cs.", "The formation energy is relative to bcc Cs, Ni's fitted energy, solid At₂ (a calculated form, as the solid has never been made) and O₂'s fitted energy.", "No other structure of this formula was found to lie lower.", "Occupations of the d shells' natural orbitals, out of 1 for each spin, with U = 2.4 eV on Ni: Ni, majority 1.00 × 2, 0.99, 0.98, 0.62 and minority 1.00 × 2, 0.98, 0.38, 0.25.", "The electrons with a U may settle in several states, and this is the lowest that a search found in this cell. The orbitals with a U have less symmetry than the starting structure, and the atoms were free to follow."]}, "run_times": {"relaxation_and_ground_state": ["Our DFT code, r²SCAN+U single point, 25 runs: from 13 s (10 atoms, 30 k-points, light settings) to 93 s (20 atoms, 32 k-points, spin-polarised, light settings) on 4 vCPUs (Intel Xeon), summing to 17 min.", "Our DFT code, r²SCAN+U single point, 14 runs (spin-polarised): from 9 s (20 atoms, 24 k-points, light settings) to 88 s (20 atoms, 288 k-points) on 16 vCPUs, summing to 7.7 min.", "Our DFT code, r²SCAN+U search for the lowest filling of the orbitals, 3 runs (spin-polarised, light settings): from 18 s to 44 s (both of those: 10 atoms, 18 k-points) on 4 vCPUs (Intel Xeon), summing to 1.7 min.", "Our DFT code, r²SCAN+U relaxation, 4 runs (10 atoms, spin-polarised): from 1.9 min (243 k-points, 8 steps) to 10 min (192 k-points, 21 steps) on 16 vCPUs (Intel Xeon), summing to 28 min.", "Our DFT code, r²SCAN+U single point with band energies, 3 runs (20 atoms, spin-polarised): from 22 s (18 k-points, bands at 13 k-points) to 79 s (96 k-points, bands at 64 k-points) on 16 vCPUs (Intel Xeon), summing to 2.9 min.", "Our DFT code, r²SCAN+U+SOC single point with band energies (20 atoms, 18 k-points, bands at 13 k-points): 1.7 min on 16 vCPUs (AMD EPYC).", "Together these used 12 vCPU-hours."]}}